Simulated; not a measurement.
{"series": "Ions by the loss of X from Zn(OEt)X, in the gas", "what_changes": "the ligand X", "about": "These values are gathered from the members' own records, and the series may have further members that aren't given here. A pair of members is compared in the methods that have both. The methods disagree on it if two put it in opposite orders, each by more than any stated margin, and it's otherwise too close to tell if one is within that margin. Signs are counted likewise. A percentage is null where the mean size is within the margin. Agreement between methods doesn't show that they're right.", "quantities": [{"quantity": "the threshold at 0 K of dissociative attachment, with the electron on what is lost, in eV", "methods_and_checks": ["A threshold is the least energy that an electron has to bring for the parts at rest, with no barrier or resonance calculated, and a negative one means that the step gives out energy. Single points in PySCF, in a triple-zeta basis with diffuse functions (quadruple zeta for CCSD(T)), on ωB97X-D3(BJ) structures, with a shared spin–orbit shift and, unless the value is vertical, zero-point energy. A member may never have been made. Each ion has the lowest form that any start reached. Other isomers weren't searched for, and may lie lower. Thresholds of attachment aren't checked against measurements."], "members": [{"member": "e⁻ + ZnH(OEt) → Zn(OEt) + H⁻ (X = H)", "ωB97M-V": 2.73, "PBE0-D3(BJ)": 2.72, "r²SCAN-D4": 2.69, "B2GP-PLYP-D3(BJ)": 2.85, "CCSD(T)": 2.75}, {"member": "e⁻ + ZnMe(OEt) → Zn(OEt) + CH3⁻ (X = Me)", "ωB97M-V": 3.2, "PBE0-D3(BJ)": 3.19, "r²SCAN-D4": 3.13, "B2GP-PLYP-D3(BJ)": 3.19, "CCSD(T)": 3.24}, {"member": "e⁻ + ZnEt(OEt) → Zn(OEt) + C2H5⁻ (X = Et)", "ωB97M-V": 3.22, "PBE0-D3(BJ)": 3.22, "r²SCAN-D4": 3.16, "B2GP-PLYP-D3(BJ)": 3.24, "CCSD(T)": 3.3}, {"member": "e⁻ + ZnCl(OEt) → Zn(OEt) + Cl⁻ (X = Cl)", "ωB97M-V": 0.93, "PBE0-D3(BJ)": 0.9, "r²SCAN-D4": 0.87, "B2GP-PLYP-D3(BJ)": 0.91, "CCSD(T)": 1.02}, {"member": "e⁻ + Zn(OEt)2 → Zn(OEt) + OEt⁻ (X = OEt, ethoxo)", "ωB97M-V": 1.97, "PBE0-D3(BJ)": 1.87, "r²SCAN-D4": 1.85, "B2GP-PLYP-D3(BJ)": 1.96}], "agreement": {"margin": 0.05, "all methods": {"on_each_member's_sign": {"agree": 5, "disagree": 0}, "on_each_pair's_order": {"agree": 9, "disagree": 0, "too_close_to_tell": 1}}, "PBE0-D3(BJ) against ωB97M-V": {"on_each_member's_sign": {"agree": 5, "disagree": 0}, "on_each_pair's_order": {"agree": 9, "disagree": 0, "too_close_to_tell": 1}, "mean_difference": -0.03, "mean_absolute_difference_as_percent_of_the_mean_size": 1.2, "mean_absolute_difference_in_changes_between_members_as_percent_of_their_mean_size": 3.8}, "r²SCAN-D4 against ωB97M-V": {"on_each_member's_sign": {"agree": 5, "disagree": 0}, "on_each_pair's_order": {"agree": 9, "disagree": 0, "too_close_to_tell": 1}, "mean_difference": -0.07, "mean_absolute_difference_as_percent_of_the_mean_size": 2.9, "mean_absolute_difference_in_changes_between_members_as_percent_of_their_mean_size": 2.9}, "B2GP-PLYP-D3(BJ) against ωB97M-V": {"on_each_member's_sign": {"agree": 5, "disagree": 0}, "on_each_pair's_order": {"agree": 9, "disagree": 0, "too_close_to_tell": 1}, "mean_difference": 0.02, "mean_absolute_difference_as_percent_of_the_mean_size": 1.5, "mean_absolute_difference_in_changes_between_members_as_percent_of_their_mean_size": 5.3}, "CCSD(T) against ωB97M-V": {"on_each_member's_sign": {"agree": 4, "disagree": 0}, "on_each_pair's_order": {"agree": 5, "disagree": 0, "too_close_to_tell": 1}, "mean_difference": 0.0575, "mean_absolute_difference_as_percent_of_the_mean_size": 2.3, "mean_absolute_difference_in_changes_between_members_as_percent_of_their_mean_size": 3.4}}}, {"quantity": "the threshold at 0 K of dissociative ionisation, in eV", "methods_and_checks": ["A threshold is the least energy that an electron has to bring for the parts at rest, with no barrier or resonance calculated, and a negative one means that the step gives out energy. Single points in PySCF, in a triple-zeta basis with diffuse functions (quadruple zeta for CCSD(T)), on ωB97X-D3(BJ) structures, with a shared spin–orbit shift and, unless the value is vertical, zero-point energy. A member may never have been made. Each ion has the lowest form that any start reached. Other isomers weren't searched for, and may lie lower. The check that follows covers only the members that are marked as within it. On 16 measured thresholds of dissociative ionisation (of halomethanes, three hydrides and three carbonyls), ωB97M-V is off by a mean of 0.25 eV (2.1%), which passes the limit of 3% that was set beforehand, as do its trends."], "members": [{"member": "e⁻ + ZnH(OEt) → Zn(OEt)⁺ + H + 2 e⁻ (X = H)", "note": "In ωB97M-V the form found of Zn(OEt)⁺ lies 0.81 eV above Zn and OEt⁺ (rearranged), so it's at best metastable, and a loose complex of those would be lower.", "ωB97M-V": 11.64, "PBE0-D3(BJ)": 11.46, "r²SCAN-D4": 11.6, "B2GP-PLYP-D3(BJ)": 11.53, "CCSD(T)": 11.57}, {"member": "e⁻ + ZnMe(OEt) → Zn(OEt)⁺ + CH3 + 2 e⁻ (X = Me)", "note": "In ωB97M-V the form found of Zn(OEt)⁺ lies 0.81 eV above Zn and OEt⁺ (rearranged), so it's at best metastable, and a loose complex of those would be lower.", "ωB97M-V": 11.41, "PBE0-D3(BJ)": 11.28, "r²SCAN-D4": 11.23, "B2GP-PLYP-D3(BJ)": 11.31, "CCSD(T)": 11.39}, {"member": "e⁻ + ZnEt(OEt) → Zn(OEt)⁺ + C2H5 + 2 e⁻ (X = Et)", "note": "In ωB97M-V the form found of Zn(OEt)⁺ lies 0.81 eV above Zn and OEt⁺ (rearranged), so it's at best metastable, and a loose complex of those would be lower.", "ωB97M-V": 11.13, "PBE0-D3(BJ)": 10.99, "r²SCAN-D4": 10.95, "B2GP-PLYP-D3(BJ)": 11.06, "CCSD(T)": 11.17}, {"member": "e⁻ + ZnCl(OEt) → Zn(OEt)⁺ + Cl + 2 e⁻ (X = Cl)", "note": "In ωB97M-V the form found of Zn(OEt)⁺ lies 0.81 eV above Zn and OEt⁺ (rearranged), so it's at best metastable, and a loose complex of those would be lower.", "ωB97M-V": 12.66, "PBE0-D3(BJ)": 12.58, "r²SCAN-D4": 12.68, "B2GP-PLYP-D3(BJ)": 12.59, "CCSD(T)": 12.64}, {"member": "e⁻ + Zn(OEt)2 → Zn(OEt)⁺ + OEt + 2 e⁻ (X = OEt, ethoxo)", "note": "In ωB97M-V the form found of Zn(OEt)⁺ lies 0.81 eV above Zn and OEt⁺ (rearranged), so it's at best metastable, and a loose complex of those would be lower. OEt keeps 1 imaginary mode, of up to 64i cm⁻¹, which pushing the atoms that way didn't remove.", "ωB97M-V": 11.66, "PBE0-D3(BJ)": 11.49, "r²SCAN-D4": 11.58, "B2GP-PLYP-D3(BJ)": 11.73}], "agreement": {"margin": 0.05, "all methods": {"on_each_member's_sign": {"agree": 5, "disagree": 0}, "on_each_pair's_order": {"agree": 9, "disagree": 0, "too_close_to_tell": 1}}, "PBE0-D3(BJ) against ωB97M-V": {"on_each_member's_sign": {"agree": 5, "disagree": 0}, "on_each_pair's_order": {"agree": 9, "disagree": 0, "too_close_to_tell": 1}, "mean_difference": -0.14, "mean_absolute_difference_as_percent_of_the_mean_size": 1.2, "mean_absolute_difference_in_changes_between_members_as_percent_of_their_mean_size": 7.3}, "r²SCAN-D4 against ωB97M-V": {"on_each_member's_sign": {"agree": 5, "disagree": 0}, "on_each_pair's_order": {"agree": 9, "disagree": 0, "too_close_to_tell": 1}, "mean_difference": -0.092, "mean_absolute_difference_as_percent_of_the_mean_size": 0.9, "mean_absolute_difference_in_changes_between_members_as_percent_of_their_mean_size": 16.3}, "B2GP-PLYP-D3(BJ) against ωB97M-V": {"on_each_member's_sign": {"agree": 5, "disagree": 0}, "on_each_pair's_order": {"agree": 9, "disagree": 0, "too_close_to_tell": 1}, "mean_difference": -0.056, "mean_absolute_difference_as_percent_of_the_mean_size": 0.7, "mean_absolute_difference_in_changes_between_members_as_percent_of_their_mean_size": 11.8}, "CCSD(T) against ωB97M-V": {"on_each_member's_sign": {"agree": 4, "disagree": 0}, "on_each_pair's_order": {"agree": 6, "disagree": 0}, "mean_difference": -0.0175, "mean_absolute_difference_as_percent_of_the_mean_size": 0.3, "mean_absolute_difference_in_changes_between_members_as_percent_of_their_mean_size": 6.8}}}, {"quantity": "the threshold at 0 K of dissociative attachment, with the electron on what remains, in eV", "methods_and_checks": ["A threshold is the least energy that an electron has to bring for the parts at rest, with no barrier or resonance calculated, and a negative one means that the step gives out energy. Single points in PySCF, in a triple-zeta basis with diffuse functions (quadruple zeta for CCSD(T)), on ωB97X-D3(BJ) structures, with a shared spin–orbit shift and, unless the value is vertical, zero-point energy. A member may never have been made. Each ion has the lowest form that any start reached. Other isomers weren't searched for, and may lie lower. Thresholds of attachment aren't checked against measurements."], "members": [{"member": "e⁻ + ZnH(OEt) → Zn(OEt)⁻ + H (X = H)", "ωB97M-V": 1.78, "PBE0-D3(BJ)": 1.68, "r²SCAN-D4": 1.77, "B2GP-PLYP-D3(BJ)": 1.71, "CCSD(T)": 1.76}, {"member": "e⁻ + ZnMe(OEt) → Zn(OEt)⁻ + CH3 (X = Me)", "ωB97M-V": 1.54, "PBE0-D3(BJ)": 1.5, "r²SCAN-D4": 1.39, "B2GP-PLYP-D3(BJ)": 1.5, "CCSD(T)": 1.58}, {"member": "e⁻ + ZnEt(OEt) → Zn(OEt)⁻ + C2H5 (X = Et)", "ωB97M-V": 1.26, "PBE0-D3(BJ)": 1.21, "r²SCAN-D4": 1.12, "B2GP-PLYP-D3(BJ)": 1.25, "CCSD(T)": 1.36}, {"member": "e⁻ + ZnCl(OEt) → Zn(OEt)⁻ + Cl (X = Cl)", "ωB97M-V": 2.8, "PBE0-D3(BJ)": 2.8, "r²SCAN-D4": 2.84, "B2GP-PLYP-D3(BJ)": 2.77, "CCSD(T)": 2.84}, {"member": "e⁻ + Zn(OEt)2 → Zn(OEt)⁻ + OEt (X = OEt, ethoxo)", "note": "OEt keeps 1 imaginary mode, of up to 64i cm⁻¹, which pushing the atoms that way didn't remove.", "ωB97M-V": 1.8, "PBE0-D3(BJ)": 1.71, "r²SCAN-D4": 1.74, "B2GP-PLYP-D3(BJ)": 1.92}], "agreement": {"margin": 0.05, "all methods": {"on_each_member's_sign": {"agree": 5, "disagree": 0}, "on_each_pair's_order": {"agree": 9, "disagree": 0, "too_close_to_tell": 1}}, "PBE0-D3(BJ) against ωB97M-V": {"on_each_member's_sign": {"agree": 5, "disagree": 0}, "on_each_pair's_order": {"agree": 9, "disagree": 0, "too_close_to_tell": 1}, "mean_difference": -0.056, "mean_absolute_difference_as_percent_of_the_mean_size": 3.1, "mean_absolute_difference_in_changes_between_members_as_percent_of_their_mean_size": 7.5}, "r²SCAN-D4 against ωB97M-V": {"on_each_member's_sign": {"agree": 5, "disagree": 0}, "on_each_pair's_order": {"agree": 9, "disagree": 0, "too_close_to_tell": 1}, "mean_difference": -0.064, "mean_absolute_difference_as_percent_of_the_mean_size": 4.4, "mean_absolute_difference_in_changes_between_members_as_percent_of_their_mean_size": 15.3}, "B2GP-PLYP-D3(BJ) against ωB97M-V": {"on_each_member's_sign": {"agree": 5, "disagree": 0}, "on_each_pair's_order": {"agree": 9, "disagree": 0, "too_close_to_tell": 1}, "mean_difference": -0.006, "mean_absolute_difference_as_percent_of_the_mean_size": 2.9, "mean_absolute_difference_in_changes_between_members_as_percent_of_their_mean_size": 12.3}, "CCSD(T) against ωB97M-V": {"on_each_member's_sign": {"agree": 4, "disagree": 0}, "on_each_pair's_order": {"agree": 6, "disagree": 0}, "mean_difference": 0.04, "mean_absolute_difference_as_percent_of_the_mean_size": 2.7, "mean_absolute_difference_in_changes_between_members_as_percent_of_their_mean_size": 7.4}}}]}